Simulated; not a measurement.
{"formula": "CsGeI3", "space_group": "R3m", "property": "the gap in a hybrid whose exact exchange follows the crystal's screening at every distance", "method": {"name": "a range-separated dielectric-dependent hybrid, starting from the crystal as relaxed in r²SCAN+rVV10", "program": "dft", "run_in": "DD-RSH-CAM with spin–orbit coupling", "in_general": "DD-RSH-CAM (Chen et al., 2018, Phys. Rev. Materials 2, 073803) has full exact exchange at short range, and at long range a share 1/ε∞, by r²SCAN. Elements beyond Ni bring spin–orbit coupling, except beside some lanthanides. Zero-point motion is omitted. On 37 semiconductors without O or Cu, at measured cells, its mean error was 0.16 eV, and plain HSE06's 0.22. Many oxides' gaps are 0.5 to 1 eV too wide. The DFT code gives the permittivity, the screening and the levels. Our own scripts fit the range, and find the band edges, taking levels between the k-mesh's points from a like hybrid of shorter range."}, "structure": {"cell": {"a": 8.322, "c": 10.51}, "sites": [["Cs", "3a", 0, 0, 0], ["Ge", "3a", 0, 0, 0.4682], ["I", "9b", 0.1657, 0.8343, 0.3367]], "relaxed_in": "r²SCAN+rVV10", "starting_structure": "a measured one from the Crystallography Open Database"}, "values": {"band_gap_by_DD-RSH-CAM_in_eV": 1.21, "excess_of_the_least_direct_gap_over_the_band_gap_by_DD-RSH-CAM_in_eV": 0.01, "electronic_permittivity_by_r²SCAN": 6.82, "inverse_range_of_the_screening_in_Å⁻¹": 1.07}, "notes_on_the_results": {"notes": ["The DFT code calculated the crystal as relaxed in r²SCAN+rVV10, with no atom moved, and made its orbitals self-consistent in the dielectric-dependent hybrid DD-RSH-CAM. Here its share of exact exchange falls from 100% at short range to 14.7% at long range, and the rest is PBE's. The share is half way down when two electrons are 0.45 Å apart.", "The share at long range is the inverse of the electronic permittivity, which by perturbation theory in r²SCAN is 6.82, the mean of the principal values 6.75, 6.85 and 6.85.", "The inverse range, μ = 1.07 Å⁻¹, is fitted to the screening, as calculated at 876 wavevectors in the random-phase approximation on r²SCAN's bands.", "Band gap in DD-RSH-CAM, with spin–orbit coupling: 1.21 eV, indirect, from the zone-boundary point k = (0, 0, 1.5) to a point near k = (0.02, 0.96, 0.5). At their nearest, the two edges' k-points lie 0.03 Å⁻¹ apart. The least direct gap is 1.23 eV, at the zone-boundary point k = (0, 0, 1.5). Without the coupling the band gap is 1.33 eV, and direct. Here k is in the reciprocal axes of the conventional cell."]}, "run_times": {"this_calculation": ["r²SCAN DFPT permittivity and Born charges with their ground state (5 atoms, 108 k-points, 384-point non-uniform k-mesh for the field's response in a reduced basis): 9.8 min on 4 vCPUs (Intel Xeon).", "RPA@r²SCAN dielectric matrix at one q-point with its ground state (5 atoms, 4 k-points, 877 empty bands, 150 eV screening cutoff): 25 s on 16 vCPUs (Intel Xeon).", "DD-RSH-CAM single point (5 atoms, 80 k-points): 72 s on 16 vCPUs (Intel Xeon).", "DD-RSH-CAM's screened stand-in single point with band energies (5 atoms, 80 k-points, bands at 1 k-point): 99 s on 16 vCPUs (Intel Xeon).", "r²SCAN+SOC single point with band energies (5 atoms, 54 k-points, with a search for the band edges over many further k-points): 44 s on 16 vCPUs (AMD EPYC).", "DD-RSH-CAM+SOC single point (5 atoms, 80 k-points): 4.8 min on 16 vCPUs (Intel Xeon).", "DD-RSH-CAM's screened stand-in+SOC single point with band energies (5 atoms, 80 k-points, bands at 2 k-points): 13 min on 16 vCPUs (Intel Xeon).", "Together these used 6.4 vCPU-hours."]}}